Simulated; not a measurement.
{"formula": "ScIrO4", "space_group": "P2_1/c", "property": "infrared spectrum", "method": {"name": "PBEsol+U (U = 2.5 eV on Ir), from the harmonic vibrations at Γ and the Born charges", "program": "dft", "known_error": "In our tests of r²SCAN on 200 measured infrared and Raman lines of 41 crystals, half of the frequencies were within 1.6% and nine in ten within 7%, soft ones worst, but no intensity was compared with a measurement; none of those tests was on a magnet or was in PBEsol+U."}, "notes": ["By symmetry, the optical modes are 18Ag + 18Bg, seen in Raman spectra alone; and 17Au + 16Bu, seen in infrared spectra alone.", "Only a few kinds of bond are examined in naming a mode's motion, so it may also stretch others.", "The lines are at their harmonic, transverse frequencies. Stability away from Γ wasn't calculated. Intensities are areas, averaged over directions and for a mole of the formula as it's written. A relative one has the largest as 100, and is null where symmetry forbids the line. Brackets give the direction of the field that is absorbed. Only the main shares of the kinetic energy are given.", "The remaining notes are on the crystal's structure and ground state.", "The ground state's two gaps alone don't show whether spin–orbit coupling has inverted the bands.", "With spin–orbit coupling a gap in r²SCAN is usually too narrow, unless the bands are inverted, so it needn't be nearer the real one than the gap without.", "The magnetic orders were compared without spin–orbit coupling, which is strong on Ir, and can change which is lowest.", "r²SCAN can choose the wrong magnetic order, or give one to a crystal that really has none."], "caution": "Some of these results are doubtful; see the notes after them.", "structure": {"cell": {"a": 7.371, "b": 5.149, "c": 7.178, "beta": 100.23}, "sites": [["Sc", "4e", 0.1594, 0.241, 0.3578], ["Ir", "4e", 0.333, 0.7429, 0.1952], ["O", "4e", 0.0955, 0.5668, 0.1904], ["O", "4e", 0.2017, 0.0574, 0.1034], ["O", "4e", 0.3247, 0.5992, 0.9416], ["O", "4e", 0.4339, 0.0917, 0.8088]], "relaxed_in": "r²SCAN", "starting_structure": "a calculated one from the Alexandria database"}, "values": {"infrared_active_lines": 33, "strongest_line_cm-1": null}, "ground_state": {"method": "r²SCAN", "program": "dft", "energy_above_hull_meV_per_atom": 29, "magnetic_order": "antiferromagnetic"}, "notes_on_the_results": {"notes": ["In r²SCAN the gap is under 0.3 eV, so the crystal was relaxed again in PBEsol+U, with a U of 2.5 eV on Ir. These results are for that crystal, and the structure that is given is the one from which it began. The new cell is 0.8% smaller, and its gap on the k-mesh is 0.29 eV. In PBEsol+U the gap is only 0.26 eV, under the 0.3 eV that we ask of an infrared spectrum. So the spectrum's numbers are only as calculated, and none but the number of lines counts as a value.", "The second strongest line, at 640 cm⁻¹, is 83% as strong as the strongest, so a small error could make them change places.", "The Born charges, as means over directions and each element's atoms, are 4.82 for Sc, 3.80 for Ir and −2.15 for O. A line's dipole needn't follow from the mean Born charges, since their principal values run from 0.34 to 7.14 for Ir and from −5.40 to 0.99 for O.", "Spin–orbit coupling more than halves the gap in r²SCAN, so these values, which leave it out, may be far off.", "The remaining notes are on the crystal's structure and ground state.", "Without a U, the gap in r²SCAN of a compound with moments on an open d shell can be several times too narrow.", "By the formula's charges, its Ir has four 5d electrons, and in an octahedron spin–orbit coupling usually leaves such an ion with no moment (J = 0). So the real crystal may well have no moments on Ir, and no order of them. In our tests K₂OsBr₆ and Ba₂YIrO₆ kept their moments even with the coupling, though both are really non-magnetic (Warzanowski et al., doi:10.1103/PhysRevB.108.125120, 2023; and Hammerath et al., arXiv:1707.06027, 2017)."]}, "run_times": {"this_property": ["PBEsol+U single point, 9 runs (24 atoms, spin-polarised): from 11 s (24 k-points, light settings) to 75 s (192 k-points) on 4 vCPUs, summing to 4.9 min.", "PBEsol+U single point, 2 runs (24 atoms, 24 k-points, spin-polarised, light settings): 5 to 14 s each on 16 vCPUs (AMD EPYC).", "PBEsol+U search for the lowest filling of the orbitals, 2 runs (24 atoms, 12 k-points, spin-polarised, light settings): 15 s each on 4 vCPUs.", "PBEsol+U relaxation (24 atoms, 72 k-points, spin-polarised, 6 steps): 1.9 min on 4 vCPUs (Intel Xeon 6975P-C).", "PBEsol+U single point with band energies, 3 runs (24 atoms, 150 k-points, spin-polarised): from 39 s (bands at 26 k-points) to 75 s (bands at 156 k-points) on 16 vCPUs (AMD EPYC), summing to 2.7 min.", "PBEsol+U DFPT Γ-point phonons, permittivity and Born charges with their ground state (24 atoms, 150 k-points, 960-point k-mesh for the field's response in a reduced basis, spin-polarised): 55 min on 32 vCPUs (Intel Xeon).", "Together these used 31 vCPU-hours."]}}